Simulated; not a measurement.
{"formula": "SrYCuSe3", "space_group": "Pnma", "property": "relaxed structure and formation energy", "method": {"name": "r²SCAN", "program": "dft", "known_error": "On compounds other than oxides and halides in our tests, it missed measured formation enthalpies by 0.06 eV per atom and volumes by 1.6% on average. Its competing phases and elements may have used any of our builds. Put on one zero, their energies agreed within 0.13 meV per atom in nine of ten, but about one magnetic run in fifty ended in another state."}, "notes": ["A learned potential took the relaxation's first steps, and DFT finished it. No distortion of lower symmetry was looked for, except any that an order of spins or orbitals brings, so the crystal may be unstable against one.", "The hull is built from a list of measured and predicted phases of these elements, in the same method. Most of those were relaxed by a learned potential and then loosely by DFT, which in a few left the potential's cell as it was.", "In our tests the cohesive energies of 22 transition metals missed by 0.4 eV per atom on average, and a compound carries its elements' errors in proportion.", "A label such as Se1 counts that element's sites, in the structure's order.", "r²SCAN puts Cu's and Ag's filled d levels too high, so such a compound's gap is typically 0.6 to 1.1 eV too narrow, and can close."], "values": {"formation_energy_eV_per_atom": -1.8, "energy_above_hull_meV_per_atom": 0, "cohesive_energy_eV_per_atom": 4.7, "band_gap_eV": 1.35, "gap_is_direct": true, "least_direct_gap_eV": 1.35, "density_g_per_cm3": 5.37, "volume_Å3_per_atom": 24.56, "magnetic_order": "none", "dimensions_of_bonding": 3, "is_polar": false, "nearest_neighbours_Å": {"Cu–Se": 2.44, "Y–Se": 2.85, "Sr–Se": 3.13}, "neighbours": {"Sr": "7 Se (2 at 3.13, 4 at 3.19 and 1 at 3.38 Å)", "Y": "6 Se (2 at 2.85, 2 at 2.87 and 2 at 2.88 Å) [YSe₆ octahedron]", "Cu": "4 Se (1 at 2.44, 1 at 2.45 and 2 at 2.49 Å) [CuSe₄ tetrahedron, angles 104 to 111°]", "Se1": "1 Cu at 2.44 Å, 2 Y at 2.85 Å and 2 Sr at 3.19 Å", "Se2": "2 Cu at 2.49 Å (110° apart), 2 Y at 2.87 Å and 2 Sr at 3.13 Å", "Se3": "1 Cu at 2.45 Å, 2 Y at 2.88 Å and 3 Sr (2 at 3.19 and 1 at 3.38 Å)"}, "shortest_distances_of_other_pairs_Å": {"Y–Cu": 3.34, "Sr–Cu": 3.63}, "lowest_mixture_of_other_formulas": [{"formula": "SrY2Se4", "space_group": "Pnma", "share_of_atoms": 0.583, "formation_energy_eV_per_atom": -2.273, "structure_is_from": "the Materials Project"}, {"formula": "Cu3Se2", "space_group": "P-42_1m", "share_of_atoms": 0.208, "formation_energy_eV_per_atom": -0.191, "structure_is_from": "the Materials Project"}, {"formula": "SrSe", "space_group": "Fm-3m", "share_of_atoms": 0.167, "formation_energy_eV_per_atom": -2.376, "structure_is_from": "the Materials Project"}, {"formula": "Cu", "share_of_atoms": 0.042}], "energy_above_that_mixture_meV_per_atom": -38}, "structure": {"cell": {"a": 10.65, "b": 4.084, "c": 13.552}, "sites": [["Sr", "4c", 0.2287, 0.25, 0.0009], ["Y", "4c", 0.4839, 0.25, 0.2441], ["Cu", "4c", 0.2626, 0.25, 0.7225], ["Se", "4c", 0.0859, 0.25, 0.6084], ["Se", "4c", 0.2369, 0.25, 0.3283], ["Se", "4c", 0.4487, 0.25, 0.6158]], "relaxed_in": "r²SCAN", "before_relaxation": {"source": "a calculated one from the Open Quantum Materials Database", "space_group": "Pnma", "cell": {"a": 10.652, "b": 4.094, "c": 13.595}, "sites": [["Sr", "4c", 0.2372, 0.25, 0.0015], ["Y", "4c", 0.4906, 0.25, 0.2465], ["Cu", "4c", 0.2571, 0.25, 0.7213], ["Se", "4c", 0.0768, 0.25, 0.6082], ["Se", "4c", 0.2424, 0.25, 0.3286], ["Se", "4c", 0.4433, 0.25, 0.6128]]}}, "notes_on_the_results": {"notes": ["Through its 7 Se, Sr shares faces with 2 Sr, edges with 2 Sr, 4 Y and 3 Cu, and corners with 6 Y and 3 Cu. Through its 6 Se, Y shares edges with 4 Sr, 2 Y and 4 Cu, and corners with 6 Sr and 2 Y (Y–Se–Y 137°). Through its 4 Se, Cu shares edges with 3 Sr and 4 Y, and corners with 3 Sr and 2 Cu (Cu–Se–Cu 110°).", "The formation energy is relative to fcc Sr (ferromagnetic in r²SCAN, unlike the real metal; the moments lower that metal by about 8 meV per Sr atom), hcp Y (ferromagnetic in r²SCAN, unlike the real metal; the moments lower that metal by about 40 meV per Y atom), fcc Cu and trigonal Se.", "Another structure of this formula, one built by analogy with a form of SrLuCuSe₃, in space group Cmcm, lies 1 meV per atom above the crystal, which counts as a tie, and has nearly the same volume.", "The relaxed crystal is itself among the listed phases, one built by analogy with a form of SrGdCuSe₃.", "No moments survive from a start with parallel spins.", "The band gap is direct, at Γ."]}, "run_times": {"relaxation_and_ground_state": ["The learned potential PET-MAD, first guess at the structure, which DFT may not use (24 atoms): 12 s on 4 vCPUs (Intel Xeon).", "r²SCAN single point (24 atoms, 20 k-points, spin-polarised): 75 s on 4 vCPUs (Intel Xeon).", "r²SCAN single point (24 atoms, 72 k-points): 19 s on 16 vCPUs (AMD EPYC).", "r²SCAN relaxation (24 atoms, 20 k-points, 5 steps): 11 s on 16 vCPUs (AMD EPYC).", "r²SCAN single point with band energies (24 atoms, 20 k-points, bands at 36 k-points): 22 s on 16 vCPUs (AMD EPYC).", "r²SCAN single point with band energies (24 atoms, 20 k-points, bands at 4 k-points): 28 s on 4 vCPUs (Intel Xeon).", "Together these used 22 vCPU-minutes."]}}